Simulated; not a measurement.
{"formula": "Hg2AsF3", "space_group": "P-1", "property": "relaxed structure and formation energy", "method": {"name": "r²SCAN+rVV10", "program": "our DFT code", "known_error": "On layered crystals in our tests, it missed measured formation enthalpies by 0.08 eV per atom and volumes by 1.9% on average; but in 131 F-rich crystals, r²SCAN+rVV10, mostly without a U, made every volume smaller than the measured one, by 6% on average. Its competing phases and elements may have used any of our builds. Put on one zero, their energies agreed within 0.13 meV per atom in nine of ten, but about one magnetic run in fifty ended in another state."}, "notes": ["The values with spin–orbit coupling rest on a further run, with no atom moved. All the others leave it out. In our tests on six compounds, our DFT code and VASP differed by 0.01 eV per atom on average in the coupling's effect on the formation energy.", "The hull is built from a list of measured and predicted phases of these elements, in the same method. Most of those were relaxed by a learned potential and then loosely by DFT, which in a few left the potential's cell as it was.", "A label such as Hg1 counts that element's sites, in the structure's order.", "Our list of phases has no other structure of this formula, so none was compared.", "With spin–orbit coupling a gap in r²SCAN+rVV10 is usually too narrow, so it needn't be nearer the real one than the gap without."], "caution": "Some of these results are doubtful; see the notes after them.", "values": {"formation_energy_eV_per_atom": -1.445, "energy_above_hull_meV_per_atom": 86, "cohesive_energy_eV_per_atom": 2.65, "band_gap_eV": 0.78, "gap_is_direct": false, "least_direct_gap_eV": 1.65, "density_g_per_cm3": 7.2, "volume_Å3_per_atom": 20.48, "magnetic_order": "none", "formation_energy_with_spin_orbit_eV_per_atom": -1.426, "band_gap_with_spin_orbit_eV": 0.67, "least_direct_gap_with_spin_orbit_eV": 1.52, "dimensions_of_bonding": 2, "is_polar": false, "nearest_neighbours_Å": {"As–F": 1.74, "Hg–Hg": 3.07}, "neighbours": {"Hg1": "6 Hg at 3.07 to 3.60 Å", "Hg2": "6 Hg at 3.12 to 3.60 Å and 1 As at 3.38 Å", "As": "3 F (1 at 1.74 and 2 at 1.75 Å) and 2 Hg at 3.38 and 3.47 Å", "F1": "1 As at 1.74 Å", "F2": "1 As at 1.75 Å", "F3": "1 As at 1.75 Å"}, "shortest_distances_of_other_pairs_Å": {"Hg–F": 3.15}, "lowest_mixture_of_other_formulas": [{"formula": "AsF3", "space_group": "Pna2_1", "share_of_atoms": 0.667, "formation_energy_eV_per_atom": -2.296, "structure_is_from": "the Materials Project"}, {"formula": "Hg", "share_of_atoms": 0.333}], "energy_above_that_mixture_meV_per_atom": 86}, "structure": {"cell": {"a": 4.852, "b": 7.09, "c": 7.468, "alpha": 75.06, "beta": 82.37, "gamma": 90.65}, "sites": [["Hg", "2i", 0.2308, 0.1067, 0.0633], ["Hg", "2i", 0.2388, 0.6122, 0.0691], ["As", "2i", 0.3039, 0.2592, 0.4612], ["F", "2i", 0.0516, 0.7967, 0.5127], ["F", "2i", 0.2565, 0.4185, 0.6054], ["F", "2i", 0.3577, 0.0636, 0.6488]], "relaxed_in": "r²SCAN+rVV10", "before_relaxation": {"source": "a calculated one from the Alexandria database", "space_group": "P-1", "cell": {"a": 4.727, "b": 8.004, "c": 8.449, "alpha": 79.83, "beta": 88.97, "gamma": 87.91}, "sites": [["Hg", "2i", 0.2437, 0.1373, 0.0314], ["Hg", "2i", 0.2458, 0.569, 0.1096], ["As", "2i", 0.3448, 0.2508, 0.4665], ["F", "2i", 0.0169, 0.7954, 0.5501], ["F", "2i", 0.2726, 0.4054, 0.59], ["F", "2i", 0.4095, 0.0851, 0.6335]]}}, "notes_on_the_results": {"notes": ["DFT reaches this structure both by itself and after a learned potential has taken the relaxation's first steps. No distortion of lower symmetry was looked for, except any that an order of spins or orbitals brings, so the crystal may be unstable against one.", "The strongest bonds, judged by their lengths, form layers, and the shortest contact between those is F–F at 2.72 Å.", "The formation energy is relative to solid Hg, grey As and F₂ molecules.", "No moments survive from a start with parallel spins.", "The band gap is indirect, from a point near k = (0, 0.26, 0.57) to the zone-boundary point k = (0.5, 0, 0). The least direct gap lies at the zone-boundary point k = (0.5, 0, 0). Here k is in the reciprocal axes of the conventional cell.", "At its size, the gap in r²SCAN+rVV10 is typically 20 to 40% too narrow, by our tests, and can be under half the real one."]}, "run_times": {"relaxation_and_ground_state": ["The learned potential PET-MAD, first guess at the structure, which DFT may not use (12 atoms): 16 s on 4 vCPUs (AMD EPYC).", "Our DFT code, r²SCAN+rVV10 single point, 3 runs (12 atoms): from 11 s (36 k-points, spin-polarised) to 13 s (192 k-points) on 16 vCPUs (Intel Xeon), summing to 37 s.", "Our DFT code, r²SCAN+rVV10 single point (12 atoms, 54 k-points): 16 s on 4 vCPUs (Intel Xeon).", "Our DFT code, r²SCAN+rVV10 relaxation, 5 runs (12 atoms): from 10 s (24 k-points, 6 steps) to 23 s (160 k-points, 2 steps) on 16 vCPUs (Intel Xeon), summing to 78 s.", "Our DFT code, r²SCAN+rVV10 single point with band energies, 3 runs (12 atoms, 112 k-points): from 11 s (bands at 38 k-points) to 23 s (bands at 275 k-points) on 16 vCPUs (Intel Xeon), summing to 46 s.", "Our DFT code, r²SCAN+rVV10+SOC single point with band energies, 2 runs (12 atoms, 54 k-points): 18 s (with a search for the band edges over many further k-points) and 20 s (bands at 12 k-points) on 16 vCPUs (Intel Xeon).", "Together these used 55 vCPU-minutes."]}}